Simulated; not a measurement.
{"formula": "La2O2Te", "space_group": "I4/mmm", "property": "relaxed structure and ground state", "method": {"name": "r²SCAN", "program": "dft", "spin_orbit_shift_from": {"band gap": "r²SCAN+SOC", "formation energy": "r²SCAN+SOC"}, "in_general": "The crystal is relaxed with density functional theory in a plane-wave PAW code, using r²SCAN, a meta-GGA functional, with spin. DFT starts from a learned potential's guess (PET-MAD or PET-OMat) where that lies near the starting structure, and from the starting structure too where the guess goes far. A few collinear magnetic orders are tried wherever a moment survives, and the relaxation keeps the starting symmetry unless such an order lowers it. All this is at 0 K, for perfectly ordered crystals, without zero-point energy, spin–orbit coupling, a Hubbard U or long-range dispersion forces."}, "values": {"volume_Å3_per_atom": 22.46, "density_g_per_cm3": 6.47, "formation_energy_eV_per_atom": -3.302, "cohesive_energy_eV_per_atom": 6.46, "band_gap_eV": 2.46, "least_direct_gap_eV": 2.58, "formation_energy_with_spin_orbit_eV_per_atom": -3.3, "band_gap_with_spin_orbit_eV": 2.27, "magnetic_order": "none"}, "structure": {"cell": {"a": 4.131, "c": 13.159}, "sites": [["La", "4e", 0, 0, 0.3409], ["O", "4d", 0, 0.5, 0.25], ["Te", "2a", 0, 0, 0]], "relaxed_in": "r²SCAN", "starting_structure": "a measured one from the Crystallography Open Database", "before_relaxation": {"space_group": "I4/mmm", "cell": {"a": 4.123, "c": 13.096}, "sites": [["La", "4e", 0, 0, 0.3417], ["O", "4d", 0, 0.5, 0.25], ["Te", "2a", 0, 0, 0]]}}, "measured": ["Measured at an unlisted temperature: a = 4.123 Å and c = 13.096 Å (Weber and Schleid, Zeitschrift für anorganische und allgemeine Chemie 625, 1833, 1999; COD 1522145). The relaxed volume is 0.9% larger. In the measured cell, the relaxed fractional coordinates put every atom within 0.01 Å of its measured place."], "notes_on_the_results": {"notes": ["Relaxed La₂O₂Te: space group I4/mmm, 5 atoms in the primitive cell, 22.46 Å³ per atom, 6.47 g/cm³", "Neighbours: La has 4 O at 2.39 Å and 4 Te at 3.59 Å [LaO₄Te₄ square antiprism]. O has 4 La at 2.39 Å. Te has 8 La at 3.59 Å. The shortest La–La distance is 3.78 Å.", "Formation energy: −3.302 eV per atom, from double hcp La (space group P6_3/mmc), O₂ molecules and trigonal Te (space group P3_121).", "Magnetism: no moments survive from a start with parallel spins.", "Band gap (r²SCAN): 2.46 eV, indirect, from a point near k = (0.3, 0, 0) to the zone-boundary point k = (0, 0, 1). The least direct gap is 2.58 eV, at Γ. Here k is in the reciprocal axes of the conventional cell.", "Band gap in r²SCAN, with spin–orbit coupling: 2.27 eV, against 2.46 eV without it. With it the least direct gap is 2.33 eV.", "In r²SCAN the coupling raises the formation energy by 0.002 eV per atom, to −3.300."]}, "run_times": {"this_calculation": ["r²SCAN single point, 3 runs (5 atoms): from 3 s (75 k-points) to 14 s (100 k-points, spin-polarised) on 4 vCPUs, summing to 22 s.", "r²SCAN relaxation (5 atoms, 100 k-points, 6 steps): 6 s on 4 vCPUs (AMD EPYC).", "r²SCAN single point with band energies, 3 runs (5 atoms, 100 k-points): from 4 s (bands at 26 k-points) to 7 s (bands at 61 k-points) on 4 vCPUs, summing to 16 s.", "r²SCAN+SOC single point with band energies (5 atoms, 75 k-points, bands at 9 k-points): 5 s on 4 vCPUs (AMD EPYC).", "r²SCAN+SOC single point with band energies (5 atoms, 75 k-points, with a search for the band edges over many further k-points): 10 s on 16 vCPUs (AMD EPYC).", "Together these used 5.9 vCPU-minutes."]}}